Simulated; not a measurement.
{"title": "A matched pair for the selective deposition of W: WF₆, with Hacac as the inhibitor, on W(110) and on SiO₂", "precursor": "WF₆ [tungsten hexafluoride]", "inhibitor": "Hacac [acetylacetone (enol)]", "co-reactant": "H₂ [hydrogen]", "series": ["Selective deposition: each precursor, after Hacac [acetylacetone (enol)], on two surfaces. The first is bare W(110), and the second is amorphous SiO₂ with 4.1 OH per nm²", "Selective deposition: WF₆ [tungsten hexafluoride], after each inhibitor, on two surfaces. The first is bare W(110), and the second is amorphous SiO₂ with 4.1 OH per nm²"], "method": "Plane-wave PAW DFT, on periodic slabs. Learned potentials quenched any glass and proposed the poses and paths, and r²SCAN+rVV10 refined the lowest, so it gives the structures, bond lengths and charges. The other functionals' energies are single points on those structures, with hybrids only where the slab has a gap. A lower pose or path may exist, and only a few sorts of first reaction were searched. On a layer those were up to three sorts at what is left of the surface, and one attack on the inhibitor.", "known_errors": "Such calculations failed our test of whether they predict a measured selectivity. A kinetic rule, which we fixed beforehand, turned their energies into a call of growth on one surface, on the other, or with no selectivity. It was right for 22 of 50 published cases (44%), where always saying “no selectivity” is right for 25. Of the 25 selective cases it got 6 and had 3 backwards, and it called 9 of the other 25 selective. Where all the functionals agreed it was right for 19 of 38. On 24 further cases it got 11, as does that same guess. This tests the slabs, the energies and that rule together, and says nothing of any one energy's accuracy. The simpler comparisons of rates that are given here weren't tested themselves, and neither they nor the methods' agreement should be read as a forecast of whether or where a film grows. Each surface is one small, ideal patch, which is taken to stay as it is. A rate is that of the most reactive site that was found, however scarce, so a face with few such sites can seem as reactive as one with many. Steps, grain boundaries, dirt, later reactions, the precursor's decomposition in the gas and the growth of nuclei are left out, so a ratio of first steps' rates isn't a film's selectivity. This method's transition states missed our check against measurements: r²SCAN+rVV10 put 18 of 19, mostly of small molecules on silicon and metals, lower against the gas than experiments do, and was off by 0.38 eV on average (76% of their mean size, or 3.7 decades in a rate at 250 °C), and rev-vdW-DF2 by 0.30 eV (59%). A second check judged r²SCAN+rVV10's mean errors by pass marks that we fixed beforehand. Its measurements are mostly of small molecules, and its desorptions mostly of weakly bound ones, near 200 K. The 55 free-energy barriers to desorption from metals were 22% off, mostly too high, which passes, but is no better than guessing one value for all (rev-vdW-DF2 was 30% off, mostly too low, and misses). Without Au and Ag r²SCAN+rVV10's error is 32%, which would miss. The 31 on bare oxides and graphite were 18% off, which passes (rev-vdW-DF2 was 29% off, and misses). The 20 prefactors of desorption were 1.5 decades off, mostly too high, which only just passes, but is no better than guessing one value for all. The 16 free-energy barriers to a first reaction on metals were 26% off, mostly too low, which misses (rev-vdW-DF2 was 26% off, mostly too low, and misses). The 14 free-energy barriers to a layer's decomposition on metals were 51% off, mostly too high, which misses, and is no better than guessing one value for all (rev-vdW-DF2 was 50% off, and misses). The worst was four times too high, in a perfect layer that left its fragments no free site, and 3 more layers gave no value. The 10 chances that a precursor reacts at a collision were 4.2 decades off, too high in 8, which misses, and is no better than guessing one value for all (rev-vdW-DF2 was 4.0 decades off, too high in 8, and misses). About half of those references are our estimates from the dose that saturates a face, whereas the calculation is for its best site. The 12 chances that H₂ or CH₄ reacts at a collision with a metal were 1.6 decades off, too high in 12, which passes (rev-vdW-DF2 was 1.0 decades off, too high in 10, and passes). The 43 full layers' densities were 27% off, which misses. On metals the outcome was right for 42 of 43 molecules that react on heating, and 18 of 27 that leave whole, which misses. Another 5 of its slowest cases hadn't ended. No rate was checked for a precursor of Mo, Ru or Hf, on a native oxide, or for any precursor on a layer. The SiO₂ slab isn't in its lowest form. The values here count from the slab as it was prepared, unless they say otherwise.", "definitions": "Energies are electronic ones, in eV, with no zero-point term. A binding energy, a top and a reaction energy count from the surface and the molecule apart, and are negative where they lie lower. A reaction's top is its highest saddle, or what stands in for one, and its products may lie higher still. Its barrier is that top above the whole molecule's bound state, as it's given. No barrier was searched between that state and the gas or a path's start, so the desorption barrier is taken as the binding's size. A reaction's values are those of the site where its path was followed, and its product may lie lower at another. A table of the fastest reaction's rates takes each method's own fastest at each temperature. But on a layer each reaction's way in from the gas was followed too, and gives the top where it's the harder step. A layer's loss counts from the intact layer, with any co-reactant apart. It's that of one of the better-held molecules, so a weaker one may go sooner, and the last ones later. A method that has no value for it is given r²SCAN+rVV10's in the fates. Those and the uptakes are a freshly dosed layer's, before any co-reactant. A star marks what is bound to the surface, and ·H a molecule or ligand that has taken up a hydrogen.", "rates": {"about": "Rates are by transition-state theory, from each named method's energies on r²SCAN+rVV10's structures, with a value for each temperature. The spread is the range of the methods' logarithms. rev-vdW-DF2 and optB88-vdW are close kin, so their agreement shows little. Gases are ideal, with their translation, rigid rotation, symmetry number and spin. Calculated vibrations are r²SCAN+rVV10's harmonic ones, of the whole molecule and of the surface's light atoms that it engages. A small imaginary one counts as real, and any under 50 cm⁻¹ is raised to that. Vibrations from the clean face are r²SCAN+rVV10's harmonic ones for the same sort of state without the inhibitor, so they leave out any entropy that crowding takes. Estimated vibrations come from a rule of ours, which turns a gas's rigid motions into soft vibrations and is fitted to calculated ones, so their prefactors are only typical ones. On 919 calculated states, most of them outside that fit, it misses the free energy's thermal part by 12% on average (about 13-fold in a rate at 280 °C), and by far more with bulky ligands, so it's shifted to match a like calculated state where there is one. Every site is taken to cover 0.2 nm², to match the calculated one, to ignore its neighbours and to trap each molecule that strikes it while it's empty. Desorption follows from that by detailed balance. “At once” marks a constant over kT/h, about 10¹³ s⁻¹, where this theory fails and no spread is given. A reaction's rate is how fast an unreacted site is converted for good, if that were its only reaction. A product can fall back until its by-product leaves, or until a further step uses it up, which is assumed to take a second. Only the time that a site spends unreacted is counted, so a rate can exceed that step's. A reaction with no barrier, whose product lies below the bound molecule, is taken straight from the gas, with no wait as that molecule, so its rate is an upper limit. A layer's group that leaves as a molecule counts as lost only once it's in the gas. An H atom that splits off an arriving molecule on a metal is assumed not to return. The rate includes the wait for a molecule, so it can't exceed the collisions, and methods that all reach that limit may still differ on the barrier. Tunnelling, other conformers and a weakly bound molecule's free gliding are left out, so the spread isn't the whole error. These are single steps on an ideal face, and not rates of growth.", "celsius": [250, 400, 550], "pressures_Pa": {"precursor": 10, "inhibitor": 100, "co-reactant": 100}}, "surfaces": {"W(110)": {"is": "bare W(110)", "work_function_eV": {"r²SCAN+rVV10": 4.99}}, "SiO₂": {"is": "amorphous SiO₂ with 4.1 OH per nm²", "note": "This is one patch of 1.5 nm² of one glass, whose sites differ from each other and from other patches'. It has strained small rings, and hollows about 5 Å deep.", "slab's_band_edges_from_the_vacuum_eV": {"r²SCAN+rVV10": {"highest_filled": -8.15, "lowest_empty": -1.93}, "HSE06-D3(BJ)": {"highest_filled": -9.09, "lowest_empty": -1.75}}}}, "precursor_on_the_clean_surfaces": {"W(110)": {"cell": "1.13 nm², 64 atoms before the gas, 3×3 k-points and 570 eV", "doubts": ["Some of these results are doubtful; see the notes after them."], "whole_molecule": {"held_by": "3 bonds between its F and the face's W and 3 bonds between its W and the face's W", "shortest_distances_Å": {"its F to the face's W": 2.09, "its W to the face's W": 2.84}, "its_most_stretched_bond": "W–F, by 12%", "bader_charge_of_the_bound_molecule_e": -1.28, "binding_energy_eV": {"r²SCAN+rVV10": -2.19, "rev-vdW-DF2": -1.66, "optB88-vdW": -1.75, "spread": "0.53 eV (24%)"}, "vibrations": "calculated", "desorption": {"log10_prefactor_per_second_at_400_C": 16.7, "log10_rate_constant_per_second": {"r²SCAN+rVV10": [-3.2, 1.3, 4.1], "rev-vdW-DF2": [2.0, 5.3, 7.4], "optB88-vdW": [1.1, 4.6, 6.8], "spread": [5.2, 4.0, 3.3]}}}, "fastest_reaction_by_r²SCAN+rVV10_at_400_C": {"equation": "WF₆ → WF₅* + F* (one of its paths)", "sort": "scission of its W–F bond", "lengths_at_its_top_Å": {"W–F, parting": 2.1}, "bader_charge_of_the_gas's_atoms_at_its_end_e": -2.07, "barrier_eV": {"r²SCAN+rVV10": 0.09, "rev-vdW-DF2": 0.08, "optB88-vdW": 0.1, "spread": "0.02 eV"}, "top_eV": {"r²SCAN+rVV10": -2.1, "rev-vdW-DF2": -1.57, "optB88-vdW": -1.65, "spread": "0.53 eV (25%)"}, "vibrations": "calculated", "log10_prefactor_per_second_at_400_C": 12.3}, "other_reactions": [{"equation": "WF₆ → WF₅* + F* (one of its paths)", "r²SCAN+rVV10": {"top_eV": -0.51}, "notes_on_the_results": {"doubts": ["At 400 °C its product mostly falls back."]}}], "notes_on_the_results": {"doubts": ["The search for poses also met a reacted state (WF₆ → WF₄* + F* + F*) at about -4.1 eV in r²SCAN+rVV10, below the bound molecule and every product on the surface that is given. No path to it is given, so the molecule may be held more firmly than these values and rates suggest."]}}, "SiO₂": {"cell": "1.45 nm², 101 atoms before the gas, 1×1 k-points and 570 eV", "whole_molecule": {"held_by": "1 hydrogen bond between its F and the face's H", "shortest_distances_Å": {"its F to the face's H": 2.2}, "bader_charge_of_the_bound_molecule_e": -0.03, "binding_energy_eV": {"r²SCAN+rVV10": -0.57, "rev-vdW-DF2": -0.43, "optB88-vdW": -0.65, "HSE06-D3(BJ)": -0.63, "ωB97M-V": -0.55, "spread": "0.22 eV (39%)"}, "vibrations": "calculated", "desorption": {"log10_prefactor_per_second_at_400_C": 15.4, "log10_rate_constant_per_second": {"r²SCAN+rVV10": [11.3, 12.2, 12.8], "rev-vdW-DF2": [12.6, "at once", "at once"], "optB88-vdW": [10.4, 11.6, 12.2], "HSE06-D3(BJ)": [10.6, 11.7, 12.4], "ωB97M-V": [11.5, 12.4, 12.9], "spread": [2.2, null, null]}}}, "fastest_reaction_by_r²SCAN+rVV10_at_400_C": {"equation": "O–H* + WF₆ → O–WF₅* + HF", "sort": "exchange of its F with the face's O–H", "lengths_at_its_top_Å": {"O–H, parting": 1.03, "H–F, forming": 1.39, "W–O, forming": 2.04}, "barrier_eV": {"r²SCAN+rVV10": 0.52, "rev-vdW-DF2": 0.63, "optB88-vdW": 0.76, "HSE06-D3(BJ)": 0.72, "ωB97M-V": 0.64, "spread": "0.24 eV (46%)"}, "top_eV": {"r²SCAN+rVV10": -0.05, "rev-vdW-DF2": 0.2, "optB88-vdW": 0.11, "HSE06-D3(BJ)": 0.09, "ωB97M-V": 0.09, "spread": "0.25 eV"}, "reaction_energy_with_the_by_product_in_the_gas_eV": {"r²SCAN+rVV10": 0.13, "rev-vdW-DF2": 0.19, "optB88-vdW": 0.09, "HSE06-D3(BJ)": 0.04, "ωB97M-V": 0.08, "spread": "0.15 eV (115%)"}, "the_same_with_the_product_settled_to_a_lower_form_which_the_rates_do_not_use_eV": {"r²SCAN+rVV10": 0.02, "rev-vdW-DF2": 0.12, "optB88-vdW": 0.0, "HSE06-D3(BJ)": -0.03, "ωB97M-V": -0.05, "spread": "0.17 eV"}, "desorption_barrier_of_the_by_product_eV": {"r²SCAN+rVV10": 0.49, "rev-vdW-DF2": 0.43, "optB88-vdW": 0.45, "HSE06-D3(BJ)": 0.42, "ωB97M-V": 0.4, "spread": "0.09 eV (18%)"}, "vibrations": "calculated", "log10_prefactor_per_second_at_400_C": 10.5}, "other_reactions": [{"equation": "WF₆ → WF₅* + F*, opening one of the face's Si–O bonds", "r²SCAN+rVV10": {"top_eV": 0.28}, "notes_on_the_results": {"doubts": ["At 400 °C its product mostly falls back."]}}]}}, "inhibitor_on_the_clean_surfaces": {"W(110)": {"cell": "1.13 nm², 64 atoms before the gas, 3×3 k-points and 540 eV", "whole_molecule": {"held_by": "2 bonds between its O and the face's W and 6 bonds between its C and the face's W", "shortest_distances_Å": {"its O to the face's W": 2.01, "its C to the face's W": 2.2}, "its_most_stretched_bond": "C–O, by 11%", "bader_charge_of_the_bound_molecule_e": -1.36, "binding_energy_eV": {"r²SCAN+rVV10": -3.12, "rev-vdW-DF2": -2.61, "optB88-vdW": -2.42, "spread": "0.70 eV (22%)"}, "vibrations": "calculated", "desorption": {"log10_prefactor_per_second_at_400_C": 20.3, "log10_rate_constant_per_second": {"r²SCAN+rVV10": [-9.7, -2.9, 1.3], "rev-vdW-DF2": [-4.7, 0.9, 4.4], "optB88-vdW": [-2.9, 2.3, 5.6], "spread": [6.8, 5.2, 4.3]}}}, "fastest_reaction_by_r²SCAN+rVV10_at_400_C": {"equation": "Hacac → C₅H₇O₂* + H*, by C–H scission", "doubts": ["Some of these results are doubtful; see the notes after them."], "sort": "scission of one of its C–H bonds", "lengths_at_its_top_Å": {"C–H, parting": 1.46}, "bader_charge_of_the_gas's_atoms_at_its_end_e": -1.91, "barrier_eV": {"r²SCAN+rVV10": 0.19, "rev-vdW-DF2": 0.18, "optB88-vdW": 0.21, "spread": "0.03 eV (16%)"}, "vibrations": "calculated", "log10_prefactor_per_second_at_400_C": 13.3, "notes_on_the_results": {"doubts": ["Its reaction energy is that of a lower form of the product, to which no way was calculated."]}}, "log10_rate_of_the_fastest_reaction_per_site_per_second": {"r²SCAN+rVV10": [5.4, 5.3, 5.3], "rev-vdW-DF2": [5.4, 5.3, 5.3], "optB88-vdW": [5.4, 5.3, 5.3], "spread": [0.0, 0.0, 0.0]}, "other_reactions": [{"equation": "Hacac → acac* + H*, by O–H scission"}]}, "SiO₂": {"cell": "1.45 nm², 101 atoms before the gas, 1×1 k-points and 540 eV", "whole_molecule": {"held_by": "1 hydrogen bond between its O and the face's H", "shortest_distances_Å": {"its O to the face's H": 1.67}, "bader_charge_of_the_bound_molecule_e": 0.05, "binding_energy_eV": {"r²SCAN+rVV10": -1.15, "rev-vdW-DF2": -1.07, "optB88-vdW": -1.32, "HSE06-D3(BJ)": -1.18, "ωB97M-V": -1.15, "spread": "0.25 eV (22%)"}, "vibrations": "calculated", "desorption": {"log10_prefactor_per_second_at_400_C": 17.9, "log10_rate_constant_per_second": {"r²SCAN+rVV10": [7.9, 10.2, 11.5], "rev-vdW-DF2": [8.7, 10.8, 12.1], "optB88-vdW": [6.3, 8.9, 10.5], "HSE06-D3(BJ)": [7.6, 9.9, 11.4], "ωB97M-V": [7.9, 10.2, 11.6], "spread": [2.4, 1.9, 1.6]}}}, "fastest_reaction_by_r²SCAN+rVV10_at_400_C": {"equation": "OH* + Hacac → acac* + H₂O", "doubts": ["Some of these results are doubtful; see the notes after them."], "sort": "condensation of its O–H with the face's O–H group", "lengths_at_its_top_Å": {"O–H, parting": 1.37, "Si–O, parting": 1.82, "H–O, forming": 1.07, "Si–O, forming": 1.77}, "barrier_eV": {"r²SCAN+rVV10": 1.35, "rev-vdW-DF2": 1.36, "optB88-vdW": 1.5, "HSE06-D3(BJ)": 1.45, "ωB97M-V": 1.43, "spread": "0.15 eV (11%)"}, "desorption_barrier_of_the_by_product_eV": {"r²SCAN+rVV10": 0.53, "rev-vdW-DF2": 0.36, "optB88-vdW": 0.45, "HSE06-D3(BJ)": 0.33, "ωB97M-V": 0.49, "spread": "0.20 eV (38%)"}, "vibrations": "calculated", "log10_prefactor_per_second_at_400_C": 11.8, "notes_on_the_results": {"doubts": ["A stretch of its way has no located saddle, and a higher one may lie there."]}}, "log10_rate_of_the_fastest_reaction_per_site_per_second": {"r²SCAN+rVV10": [-3.6, -3.0, -2.6], "rev-vdW-DF2": [-4.6, -3.8, -3.2], "optB88-vdW": [-3.5, -2.9, -2.5], "HSE06-D3(BJ)": [-4.2, -3.5, -3.0], "ωB97M-V": [-4.0, -3.6, -3.1], "spread": [1.1, 0.9, 0.7]}, "other_reactions": [{"equation": "Hacac → acac* + H*, by O–H scission, opening one of the face's Si–O bonds", "notes_on_the_results": {"doubts": ["At 400 °C its product mostly falls back."]}}]}}, "inhibitor_layers": {"W(110)": {"form": "a layer of C₅H₇O₂ from Hacac, held by C–W and O–W bonds (Hacac → C₅H₇O₂* + ½ H₂)", "molecules_in_the_cell": 4, "molecules_per_nm2": 2.7, "height_Å": 4.1, "bonds_to_the_face": {"C–W": {"for_each_molecule": 4.0, "mean_Å": 2.34}, "O–W": {"for_each_molecule": 4.5, "mean_Å": 2.16}}, "share_of_the_face_hidden_from_above": 0.91, "widest_opening_from_above_Å": 1.3, "widest_opening_with_one_missing_Å": 5.1, "energy_of_adding_the_first_eV": {"r²SCAN+rVV10": -3.42, "rev-vdW-DF2": -3.03, "optB88-vdW": -3.04, "spread": "0.39 eV (11%)"}, "loss_by_H₂": {"equation": "C₅H₇O₂* + H₂ → Hacac + H*", "doubts": ["Some of these results are doubtful; see the notes after them."], "top_eV": {"r²SCAN+rVV10": 0.43, "rev-vdW-DF2": 0.52, "optB88-vdW": 0.63, "spread": "0.20 eV (47%)"}, "note": "In r²SCAN+rVV10 its top is crossed far faster than this, and the rate is set by the escape of what leaves.", "reaction_energy_with_the_by_product_adsorbed_eV": {"r²SCAN+rVV10": -0.29, "rev-vdW-DF2": -0.16, "optB88-vdW": -0.09, "spread": "0.20 eV (69%)"}, "reaction_energy_with_the_by_product_in_the_gas_eV": {"r²SCAN+rVV10": 2.28, "rev-vdW-DF2": 2.05, "optB88-vdW": 2.12, "spread": "0.23 eV (10%)"}, "vibrations": "calculated", "log10_rate_per_molecule_per_second": {"r²SCAN+rVV10": [-14.3, -7.2, -3.9], "rev-vdW-DF2": [-10.5, -5.3, -2.5], "optB88-vdW": [-10.8, -5.8, -2.9], "spread": [3.8, 1.9, 1.4]}, "notes_on_the_results": {"doubts": ["The layer is crowded, in that its weakest molecule gains 0.5 eV less than a lone one in r²SCAN+rVV10. Any one molecule's loss can relieve that, so a fast loss may only thin the layer."]}}}, "SiO₂": {"doubts": ["Some of these results are doubtful; see the notes after them."], "molecules_in_the_cell": 1, "molecules_per_nm2": 0.7, "height_Å": 4.3, "bonds_to_the_face": {"O–Si": {"for_each_molecule": 2.0, "mean_Å": 1.82}}, "hydrogen_bonds": {"the face's O–H to its O": {"for_each_molecule": 1.0, "mean_Å": 1.97}}, "share_of_the_face_hidden_from_above": 0.24, "widest_opening_from_above_Å": 8.0, "face's_protons_left_in_the_cell": {"O–H": 7}, "energy_of_adding_the_first_eV": {"r²SCAN+rVV10": -1.19, "rev-vdW-DF2": -1.0, "optB88-vdW": -1.19, "HSE06-D3(BJ)": -1.16, "ωB97M-V": -1.25, "spread": "0.25 eV (21%)"}, "notes_on_the_results": {"doubts": ["By r²SCAN+rVV10 this form wouldn't be taken up in 100 s at 100 Pa and then stay for a second, between 100 and 300 °C, so the layer may not form.", "The layer that we call full hides 24% of the face, not counting the face's own groups, and has an opening 8.0 Å wide. One more molecule can be added, and only our criterion on its energy stops the layer there."]}}}, "precursor_on_a_full_layer": {"W(110)": {"cell": "1.48 nm², with 140 atoms in the slab and its layer, 2×2 k-points and a cutoff of 570 eV", "doubts": ["Some of these results are doubtful; see the notes after them."], "not_searched": ["The clean face's reaction WF₆ → WF₅* + F* wasn't searched here."], "whole_molecule": {"held_by": "the charge that it has traded with the surface, with no bond or hydrogen bond, going by distances", "shortest_distances_Å": {"its F to an inhibitor's H": 2.18}, "height_of_its_W_above_the_undisturbed_layer's_highest_heavy_atom_Å": 2.7, "bader_charge_of_the_bound_molecule_e": -0.5, "binding_energy_eV": {"r²SCAN+rVV10": -0.78, "rev-vdW-DF2": -0.65, "optB88-vdW": -0.83, "spread": "0.18 eV (23%)"}, "vibrations": "estimated", "desorption": {"log10_prefactor_per_second_at_400_C": 15.5, "log10_rate_constant_per_second": {"r²SCAN+rVV10": [9.3, 10.7, 11.6], "rev-vdW-DF2": [10.6, 11.7, 12.4], "optB88-vdW": [8.8, 10.3, 11.3], "spread": [1.8, 1.4, 1.1]}}}, "fastest_reaction_by_r²SCAN+rVV10_at_400_C": {"equation": "[C₅H₇O₂]* + WF₆ → F* + [C₅H₇O₂]WF₅*, where the inhibitor's group is in square brackets", "doubts": ["Some of these results are doubtful; see the notes after them."], "sort": "an attack at the O that anchors the inhibitor, with a ligand going to the face's W", "lengths_at_its_top_Å": {"W–F, parting": 2.43, "W–O, forming": 2.08}, "barrier_eV": {"r²SCAN+rVV10": 1.4, "rev-vdW-DF2": 1.67, "optB88-vdW": 1.6, "spread": "0.27 eV (19%)"}, "top_eV": {"r²SCAN+rVV10": 0.62, "rev-vdW-DF2": 1.02, "optB88-vdW": 0.76, "spread": "0.40 eV (65%)"}, "reaction_energy_eV": {"r²SCAN+rVV10": -0.16, "rev-vdW-DF2": 0.03, "optB88-vdW": -0.19, "spread": "0.22 eV (138%)"}, "vibrations": "estimated", "log10_prefactor_per_second_at_400_C": 11.0, "notes_on_the_results": {"doubts": ["By r²SCAN+rVV10 at 400 °C its product mostly falls back, so its rate rests on the assumed further step, and would be higher if that is quicker."]}}, "log10_rate_of_the_fastest_reaction_per_site_per_second": {"r²SCAN+rVV10": [-11.9, -12.1, -12.2], "rev-vdW-DF2": [-13.8, -13.6, -13.4], "optB88-vdW": [-11.7, -12.0, -12.1], "spread": [2.1, 1.6, 1.3]}, "other_reactions": [{"equation": "WF₆ → WF₅* + F*", "doubts": ["Some of these results are doubtful; see the notes after them."], "r²SCAN+rVV10": {"top_eV": 0.36, "reaction_energy_eV": 0.18}, "notes_on_the_results": {"doubts": ["At 400 °C its product mostly falls back.", "The search moved inhibitors by up to 2.4 Å across the face, and the energies include that. No barrier to those moves was calculated, so the layer may block more than this shows."]}}], "notes_on_the_results": {"doubts": ["The bound precursor is partly or wholly an ion, with no bond to the face or the layer. Such ions repel, so this binding holds only for about one to a cell, and doesn't show that they would fill the sites. No hybrid checked that transfer of charge, which semilocal functionals tend to overstate."]}}, "SiO₂": "It wasn't calculated, since this layer isn't shown to stay at any of these temperatures, by any of the methods."}, "precursor_on_a_layer_with_one_molecule_missing": {"W(110)": {"cell": "1.48 nm², with 126 atoms in the slab and its layer, 2×2 k-points and a cutoff of 570 eV", "not_searched": ["No further reaction was searched, since in the learned potential the precursor reacts freely with the face itself."], "whole_molecule": {"held_by": "bonding of its W to the face's W and bonding of its F to the face's W", "shortest_distances_Å": {"its F to the face's W": 2.05, "its W to the face's W": 2.71}, "height_of_its_W_above_the_undisturbed_layer's_highest_heavy_atom_Å": -0.8, "bader_charge_of_the_bound_molecule_e": -1.82, "binding_energy_eV": {"r²SCAN+rVV10": -2.59, "rev-vdW-DF2": -2.02, "optB88-vdW": -2.2, "spread": "0.57 eV (22%)"}, "vibrations": "estimated", "desorption": {"log10_prefactor_per_second_at_400_C": 17.7, "log10_rate_constant_per_second": {"r²SCAN+rVV10": [-6.6, -1.1, 2.3], "rev-vdW-DF2": [-1.1, 3.1, 5.7], "optB88-vdW": [-2.9, 1.7, 4.6], "spread": [5.5, 4.2, 3.4]}}}, "fastest_reaction_by_r²SCAN+rVV10_at_400_C": {"equation": "WF₆ → its products* (W–F parted)", "doubts": ["Some of these results are doubtful; see the notes after them."], "sort": "the reaction of a pose as DFT relaxed it", "reaction_energy_eV": {"r²SCAN+rVV10": -3.57, "rev-vdW-DF2": -2.84, "optB88-vdW": -2.97, "spread": "0.73 eV (20%)"}, "vibrations": "estimated", "notes_on_the_results": {"doubts": ["No barrier was found on the path to its product, so its rate is an upper limit.", "That nothing hinders its way from the gas is the learned potential's finding alone."]}}, "log10_rate_of_the_fastest_reaction_per_site_per_second": {"r²SCAN+rVV10": [4.1, 4.1, 4.0], "rev-vdW-DF2": [4.1, 4.1, 4.0], "optB88-vdW": [4.1, 4.1, 4.0], "spread": [0.0, 0.0, 0.0]}, "other_reactions": [{"equation": "WF₆ → WF₅* + F*", "doubts": ["Some of these results are doubtful; see the notes after them."], "r²SCAN+rVV10": {"reaction_energy_eV": -4.29}, "notes_on_the_results": {"doubts": ["Its saddle wasn't followed down to the reactants and the products."]}}]}, "SiO₂": "It wasn't calculated, since this layer isn't shown to stay at any of these temperatures, by any of the methods."}, "comparison": {"about": "These are calculated steps on ideal slabs, and no forecast of whether or where a film grows, even where the methods agree. A rule that we built on such steps called 22 of 50 published cases of selective deposition rightly (44%), where always saying “no selectivity” gets 25. What follows comes from the same states as the rates above. The precursor's uptake is how often an empty site gains it for at least a second. Where the bound molecule stays that long, every collision is assumed to count, less any that a calculated saddle before that state turns back. Otherwise it's the collisions times the chance of its likeliest reaction that leaves its central atom there. It has a range where a product can fall back or carry that atom off, or where the whole molecule, if it ignored its neighbours, would fill most sites but leaves within a second, as the further step that uses that state up takes a second or no time. Where r²SCAN+rVV10 has a by-product leave within that second, its calculated exit is the further step, and gives no range. By our own criterion the inhibitor stays where a lone molecule takes the layer's form within 100 s at 100 Pa, and then can't return to the gas within a second. A form that loses an H to a metal, or an acidic one to a bare metallic nitride's N or a metal's adsorbed O (whose hop to the metal is assumed), stays instead unless it's over 0.2 eV uphill in free energy, with that H adsorbed or gone as H₂ at 0.1 Pa, and always where we lack the H's energy. The layer is then taken to be complete, unless heat removes one of its molecules, or takes one over the top of a scission on a metal (other than a β hydrogen's), within a second, which may only thin it, and the precursor then has no rate. Nor has it where a form that wouldn't last crosses such a top, or loses one of two fragments other than H, sooner than it returns to the gas. Otherwise, where no form stays the surface is taken to be clean, though a few molecules may still break there, and where only another form does, whose layer wasn't calculated, the precursor has no rate. A layer is full by our own cut-off on what a further molecule gains, and a missing molecule's site is as it was before the inhibitor came. Further bonds, cross-links and reactions of a molecule's leftover ligands are left out, and only a few sorts of loss were searched. A form that has given off a by-product is assumed not to return, though on a hydroxylated oxide it might, by taking a neighbouring OH's proton.", "the_inhibitor's_fate": {"W(110)": {"note": "These leave out its decomposition, which has no calculated rate.", "r²SCAN+rVV10": ["stays unless it decomposes", "stays unless it decomposes", "stays unless it decomposes"], "rev-vdW-DF2": ["stays unless it decomposes", "stays unless it decomposes", "stays unless it decomposes"], "optB88-vdW": ["stays unless it decomposes", "stays unless it decomposes", "stays unless it decomposes"]}, "SiO₂": {"r²SCAN+rVV10": ["doesn't stay", "doesn't stay", "doesn't stay"], "rev-vdW-DF2": ["doesn't stay", "doesn't stay", "doesn't stay"], "optB88-vdW": ["doesn't stay", "doesn't stay", "doesn't stay"], "HSE06-D3(BJ)": ["doesn't stay", "doesn't stay", "doesn't stay"], "ωB97M-V": ["reacts too slowly to stay", "doesn't stay", "doesn't stay"]}}, "log10_of_the_precursor's_uptake_on_W(110)_over_that_on_SiO₂": {"without the inhibitor": {"r²SCAN+rVV10": [4.8, 4.9, 4.8], "rev-vdW-DF2": [7.2, 6.7, 6.3], "optB88-vdW": [6.3, 6.0, 5.8], "spread": [2.4, 1.8, 1.5]}}, "at_400_C": {"the inhibitor": "By r²SCAN+rVV10, on W(110) the inhibitor stays unless it decomposes, and on SiO₂ it doesn't stay. On W(110) the layer's form comes from scission of its O–H bond, but a lone molecule mostly reacts by scission of one of its C–H bonds, from which no way to that form was calculated. On W(110) no rate is given for the layer's loss by heat. On SiO₂ the inhibitor would react in about 10^3.0 s, so a longer dose or a slightly lower barrier would leave some of it. The film's own surface is like W(110), so in this model further doses of the inhibitor would fare on the film as they do there.", "without the inhibitor": "By r²SCAN+rVV10, on W(110) the precursor is taken up by reacting (WF₆ → WF₅* + F* (one of its paths)), at about 10^4 s⁻¹. On SiO₂ the precursor is taken up by reacting (O–H* + WF₆ → O–WF₅* + HF), at about 10^-1 s⁻¹. Its calculated uptake is at least tenfold faster on W(110) by all 3 methods."}}, "run_times": {"about": "Measured hours of all the calculations that this pair draws on, most of which other records share. A card is a GPU.", "programs": ["dft", "dft", "PET-MAD-S 1.6.0", "simple-dftd3 1.7"], "r²SCAN+rVV10": {"core_hours": 1497.31, "card_hours": 0.22}, "rev-vdW-DF2": {"core_hours": 151.8}, "optB88-vdW": {"core_hours": 155.49}, "HSE06-D3(BJ)": {"core_hours": 7.93, "card_hours": 0.08}, "ωB97M-V": {"core_hours": 13.72, "card_hours": 0.15}, "searches, and other runs": {"core_hours": 482.47, "card_hours": 0.27}}}